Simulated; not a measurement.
{"formula": "V2PdC", "space_group": "R-3m", "property": "surface energy and work function", "of": {"face": "(1 0 -1 4)", "termination": "V, with PdC at 0.24 Å beneath it as cut"}, "method": {"name": "r²SCAN on a slab", "program": "dft", "known_error": "In our r²SCAN tests, work functions were 0.2 eV too low on average and up to 0.7 (37 faces of 16 crystals), and five elements' mean surface energies within 21% of measurement; compounds' are untested."}, "notes": ["The surface stress is rough: in our test on one face of a metal, it went from 0.8 to 1.9 N/m with the mesh and the thickness.", "The cut breaks 28.4 V–V (2.76 to 2.88 Å), 9.5 Pd–Pd (2.88 Å), 9.5 V–C (1.99 Å) and 9.5 V–Pd (2.74 Å) bonds per nm², for the two new faces together.", "The slab is bare and stoichiometric. A learned potential (PET-OMat) chose its cut and starting positions, from which r²SCAN relaxed it. A reconstruction may have been missed, and no other thickness was tried."], "values": {"surface_energy_J_per_m2": 1.97, "work_function_eV": 4.49, "tensile_surface_stress_averaged_over_directions_N_per_m": 2.6, "outer_atoms_move_out_from_slab_middle_A": {"V": -0.21}}, "structure": {"cell": {"a": 2.878, "c": 19.679}, "sites": [["V", "6c", 0, 0, 0.2226], ["Pd", "3a", 0, 0, 0], ["C", "3b", 0, 0, 0.5]], "relaxed_in": "r²SCAN", "starting_structure": "a calculated one from the Alexandria database", "slab": {"atoms": 28, "thickness_A": 15.6, "surface_cell": {"a": 2.88, "b": 7.35, "gamma": 90.0}}}, "ground_state": {"method": "r²SCAN", "program": "dft", "energy_above_hull_meV_per_atom": 28, "magnetic_order": "none"}, "run_times": {"this_property": ["The learned potential PET-OMat, first guess at the structure, which DFT may not use (4 atoms): 9 s on 4 vCPUs (AMD EPYC).", "The learned potential PET-OMat, screening and relaxations of candidate slabs, 3 runs (at most 112 atoms): from 33 s (1 face) to 4.0 min (13 faces) on 16 vCPUs, summing to 5.1 min.", "r²SCAN relaxation in a fixed cell (8 atoms, 169 k-points, cell with vacuum, 4 steps): 10 s on 4 vCPUs (AMD EPYC).", "r²SCAN relaxation in a fixed cell, 3 runs (cell with vacuum): from 39 s (28 atoms, 65 k-points, 6 steps) to 1.9 min (24 atoms, 78 k-points, 6 steps) on 16 vCPUs, summing to 3.3 min.", "r²SCAN single point, 4 runs: from 11 s (8 atoms, 361 k-points, cell with vacuum) to 37 s (4 atoms, 4,560 k-points) on 4 vCPUs (AMD EPYC), summing to 99 s.", "r²SCAN single point, 4 runs: from 19 s (8 atoms, 2,565 k-points) to 2.0 min (24 atoms, 152 k-points, cell with vacuum) on 16 vCPUs, summing to 4.0 min.", "Together these used 3.4 vCPU-hours.", "These runs were for 4 cuts of its faces together."]}}